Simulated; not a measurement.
{"formula": "Zr2V2Ru", "space_group": "I4/mmm", "property": "electric field gradients and quadrupole couplings", "method": {"name": "r²SCAN", "program": "dft", "known_error": "In our tests on 74 crystals, none a known magnet or with a U, 83 quadrupole couplings lay typically 10% from the measured ones, but small ones can be far off, and in four salts with nearly degenerate d orbitals Fe's Mössbauer splittings were mostly 1.6 to 3 times too large."}, "notes": ["The gradients are for atoms at rest. Vzz is the tensor's principal value of largest size. A coupling is the size of eQVzz/h, for the isotope's tabulated quadrupole moment Q (Stone, IAEA, INDC(NDS)-0833, 2021).", "The gradients are those of the magnetic state, whose order, uneven filling of the orbitals or slight distortion can give a site a gradient or an asymmetry that the structure's symmetry forbids. Where it makes a site's atoms differ, the largest is given. An NQR line leaves out the hyperfine field of that order, which would split it.", "The remaining notes are on the crystal's structure and ground state.", "A non-collinear magnetic order, of which none was calculated, may be lower.", "r²SCAN can give a metal moments that are too large, or that the real one lacks, and can choose the wrong order.", "r²SCAN's large moments on V made several metals' volumes over 5% too large in our tests."], "caution": "Some of these results are doubtful; see the notes after them.", "values": {"sites": {"Zr": {"Vzz_1e21_V_per_m2": -2.81, "asymmetry": 0.46, "isotope": "91Zr", "quadrupole_coupling_size_MHz": 12.0, "highest_NQR_line_MHz": 3.46}, "V": {"Vzz_1e21_V_per_m2": 2.6, "asymmetry": 0.14, "Vzz_axis": "at 47° to its shortest bond (to V)", "isotope": "51V", "quadrupole_coupling_size_MHz": 3.27, "highest_NQR_line_MHz": 0.699}, "Ru": {"Vzz_1e21_V_per_m2": -3.07, "asymmetry": 0.08, "isotope": "101Ru", "quadrupole_coupling_size_MHz": 34.1, "highest_NQR_line_MHz": 10.2}}}, "structure": {"cell": {"a": 3.253, "c": 16.305}, "sites": [["Zr", "4e", 0, 0, 0.4003], ["V", "4e", 0, 0, 0.2099], ["Ru", "2a", 0, 0, 0]], "relaxed_in": "r²SCAN", "starting_structure": "a guess, made by putting other elements into a known structure and scaling its cell"}, "ground_state": {"method": "r²SCAN", "program": "dft", "energy_above_hull_meV_per_atom": 66, "magnetic_order": "antiferromagnetic"}, "notes_on_the_results": {"notes": ["Among the atoms of V, Vzz lies along 2 different directions.", "By Löwdin's projections, V's d orbitals hold 3.93 electrons, and dxy + dx²−y² − (dxz + dyz)/2 − dz² is +0.05, with z along the axis of Vzz. These counts move charge from anions to cations, so they compare only between sites with like neighbours, and to about 0.03 electron. A positive imbalance makes Vzz more positive, but uneven p orbitals, which aren't counted, often outweigh it.", "At Zr and Ru, a coarser mesh of k-points may change the gradient by up to a quarter, or by 0.04 × 10²¹ V/m² where it is small.", "The remaining notes are on the crystal's structure and ground state.", "In its magnetic order, a distortion strains the crystal by up to 0.4% and shifts atoms by up to 0.03 Å, which is averaged out in the structure that is given."]}, "run_times": {"this_property": ["r²SCAN single point with electric field gradients, 2 runs (20 atoms, spin-polarised): 32 s (270 k-points) and 96 s (600 k-points) on 16 vCPUs (AMD EPYC).", "r²SCAN single point (20 atoms, 288 k-points, spin-polarised): 70 s on 16 vCPUs (AMD EPYC).", "Together these used 53 vCPU-minutes."]}}